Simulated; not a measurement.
{"formula": "TlAgPuCl5", "space_group": "C2/c", "property": "band gap", "method": {"name": "HSE06, without phonons or spin–orbit coupling", "program": "dft", "known_error": "We have no test on such magnets, and in our tests on four magnetic dioxides of actinides HSE06 missed the measured gap by 0.3 eV on average."}, "notes": ["Spin–orbit coupling, which is left out, splits a partly filled f shell, and may change this gap markedly.", "Coordinates of k are in the reciprocal axes of the conventional cell.", "The remaining notes are on the crystal's structure and ground state.", "A partly filled 5f shell has several states in r²SCAN, and a calculation can end in one that is up to 0.1 eV per atom above the lowest, with another gap and another ranking of the magnetic orders.", "r²SCAN puts the filled 5f levels of plutonium too high and the empty ones too low, so the real gap may be much wider than r²SCAN's, as it was by 1.5 to 2 eV in our tests of three dioxides.", "r²SCAN+rVV10 can choose the wrong magnetic order, or give one to a crystal that really has none."], "caution": "The crystal's structure or ground state is in some doubt; see the notes after the results.", "structure": {"cell": {"a": 8.448, "b": 11.701, "c": 9.723, "beta": 105.47}, "sites": [["Tl", "4e", 0, 0.3784, 0.25], ["Ag", "4e", 0, 0.6539, 0.25], ["Pu", "4a", 0, 0, 0], ["Cl", "4e", 0, 0.109, 0.25], ["Cl", "8f", 0.1377, 0.1947, 0.622], ["Cl", "8f", 0.191, 0.4225, 0.9822]], "relaxed_in": "r²SCAN+rVV10", "starting_structure": "a calculated one from the Alexandria database"}, "values": {"band_gap_eV": 3.49, "gap_type": "direct", "valence_top_at": "zone-boundary point k = (0.5, 0.5, 0)", "conduction_bottom_at": "zone-boundary point k = (0.5, 0.5, 0)", "least_direct_gap_eV": 3.49, "band_gap_with_spin_orbit_eV": null}, "ground_state": {"method": "r²SCAN+rVV10", "program": "dft", "energy_above_hull_meV_per_atom": 79, "band_gap_eV": 1.05, "band_gap_with_spin_orbit_eV": 0.9, "magnetic_order": "ferromagnetic", "kind_of_order_is_decided_in_this_method": false}, "notes_on_the_results": {"notes": ["Both edges belong to the majority spin.", "The conduction bands are as low at a point near k = (0.44, 0, −0.06), to within 0.01 eV.", "HSE06 with spin–orbit coupling isn't set up here for magnets. The change that the coupling makes in r²SCAN+rVV10 would leave a gap of 3.34 eV, but what it does to this partly filled shell there needn't hold in HSE06.", "The remaining notes are on the crystal's structure and ground state.", "The crystal's relaxation moved far from the starting structure.", "The ground state's moments on plutonium are the spins alone, without the orbital moments that spin–orbit coupling brings. The real moments on plutonium, and their order, may be quite different, or they may vanish.", "The magnetic order is undecided, since the lowest states are too close to rank with confidence."]}, "run_times": {"this_property": ["HSE06 single point with band energies, 2 runs (16 atoms, 18 k-points, bands at 5 k-points, spin-polarised): 7.7 to 13 min each on 16 vCPUs (Intel Xeon).", "PBEsol+U single point, 2 runs (16 atoms, 9 k-points, spin-polarised): 20 to 58 s each on 4 vCPUs (Intel Xeon).", "PBEsol+U search for the lowest filling of the orbitals (16 atoms, 9 k-points, spin-polarised, light settings): 2.1 min on 4 vCPUs (Intel Xeon).", "Together these used 5.7 vCPU-hours."]}}